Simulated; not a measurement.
{"formula": "Na3VSiO4(BO3)", "space_group": "P2_1/m", "property": "refractive index and optical absorption", "method": {"name": "r²SCAN+U by independent particles, moved to HSE06's gap, without excitons, local fields, phonons or spin–orbit coupling", "program": "dft", "known_error": "We have no test on magnets, and in our tests on 54 other crystals with direct gaps over 1.2 eV, it missed the refractive index measured below the gap by 3% on average."}, "notes": ["The onsets share the error of HSE06's gap. In our tests on seven magnetic oxides of Ti or V, HSE06's gap was 0.9 to 2.2 eV wider than the measured one.", "The remaining notes are on the crystal's structure and ground state.", "r²SCAN+U can choose the wrong magnetic order, or give one to a crystal that really has none.", "A U can give moments to a compound with one d electron that really has none, as it does the metal SrVO₃, and VO₂, whose ions really pair."], "caution": "Some of these results are doubtful; see the notes after them.", "values": {"refractive_index_at_long_wavelengths": 1.72, "electronic_permittivity": 2.96, "refractive_index_at_589_nm": 1.76, "refractive_index_at_589_nm_by_polarisation": {"along b": 1.71, "at 38° from a": 1.72, "at 36° from c": 1.84}, "birefringence_at_long_wavelengths": 0.119, "birefringence_at_589_nm": 0.131, "abbe_number": 27, "onset_of_direct_absorption_at_1_per_μm_eV": 3.2, "onset_above_band_gap_eV": 0.1, "onset_of_direct_absorption_at_10_per_μm_eV": 4.7, "direct_absorption_at_589_nm_per_μm": 0, "efficiency_of_an_ideal_solar_cell_0.5_μm_thick_by_direct_absorption_percent": 1.2}, "structure": {"cell": {"a": 5.23, "b": 6.535, "c": 8.81, "beta": 91.09}, "sites": [["Na", "2e", 0.2309, 0.25, 0.0849], ["Na", "4f", 0.2545, 0.5049, 0.7458], ["V", "2e", 0.789, 0.25, 0.6614], ["Si", "2e", 0.2803, 0.25, 0.4266], ["B", "2e", 0.734, 0.25, 0.9343], ["O", "2e", 0.1093, 0.25, 0.5804], ["O", "2e", 0.5441, 0.25, 0.8167], ["O", "2e", 0.5804, 0.25, 0.4804], ["O", "2e", 0.6803, 0.25, 0.0814], ["O", "2e", 0.9731, 0.25, 0.8706], ["O", "4f", 0.2113, 0.0522, 0.323]], "relaxed_in": "r²SCAN+U (U = 1 eV on V)", "starting_structure": "a calculated one from the Materials Project"}, "ground_state": {"method": "r²SCAN+U", "program": "dft", "energy_above_hull_meV_per_atom": 40, "magnetic_order": "antiferromagnetic"}, "notes_on_the_results": {"notes": ["Every transition is moved up by 1.69 eV, which makes the least direct gap 3.20 eV, as in HSE06. The band gap in HSE06 is 3.10 eV, and without phonons nothing is absorbed between the two.", "The transition across r²SCAN+U's least direct gap is forbidden or nearly so: its Kane energy 2|p|²/m is under 0.01 eV. No transition at that point up to 3.0 eV higher has a mean Kane energy of 1 eV.", "Some polarisation reaches 1 per μm at 3.20 eV, and each has done so by 4.06 eV. But they don't all reach it at once until 4.34 eV.", "Up to 10 eV, the mean ε₂, smoothed by 0.1 eV, has peaks of 1.5 at 5.8 eV, 2.6 at 6.8 eV, 2.7 at 7.5 eV and 2.2 at 9.0 eV.", "Sunlight (AM1.5G) offers 1.3 mA/cm² above the band gap of 3.10 eV, of which a film 500 nm thick on a mirror, with no reflection at its front, absorbs 0.5 by direct transitions. With only the radiative loss of a perfect absorber with that gap, a film's efficiency would be 1.2%. That is as uncertain as the absorption near the edge.", "The shift exceeds the gap that it corrects, so the strength of the absorption near the edge is uncertain. Where that absorption is strong, the index is uncertain too, even at long wavelengths. In a magnet one shift for all transitions is crude, and those within an ion's own shell, which colour many such crystals, are missing."]}, "run_times": {"this_property": ["HSE06 single point with band energies (52 atoms, 12 k-points, bands at 7 k-points, spin-polarised): 1.7 min on 32 vCPUs (Intel Xeon).", "r²SCAN+U single point with independent-particle optics (52 atoms, 72 k-points, 36-point k-mesh for the optics, 336 bands, k·p interpolation between the k-points, spin-polarised): 6.2 min on 16 vCPUs (Intel Xeon).", "r²SCAN+U single point with independent-particle optics (52 atoms, 72 k-points, 1 k-point for the optics, 90 empty bands, spin-polarised): 73 s on 16 vCPUs (Intel Xeon).", "Together these used 2.9 vCPU-hours."]}}